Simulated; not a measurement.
{"step": "SiCl3CH3* → CH3* + SiCl3*", "face": "CoSi₂(110)", "about": "Part of a network of reactions for the thermal atomic layer deposition of CoSi2 on itself. The slab was cut from the crystal at rev-vdW-DF2's lattice (a = 5.349 Å), and is 7.6 Å thick, with its lowest 60% of atoms held and Co and Si outermost. In rev-vdW-DF2 its surface energy is 16% above that of the lowest face that was tried, (111), at chemical potentials midway between those of the film's equilibria with its two neighbouring solids. In rev-vdW-DF2's tests of this slab with Cl, CO and an adatom, a finer k-mesh than the energies' moved an energy of adsorption by up to 0.03 eV (1.8%), a wider cell (where the site was the same) by 0.02 eV (1.3%), and more held layers by 0.03 eV (1.8%), where the percentages are of those energies' mean size.", "method": "Plane-wave PAW DFT in our DFT code. rev-vdW-DF2 made the structures and vibrations, from starts that learned potentials proposed, and r²SCAN+rVV10, optB88-vdW and RPBE are single points on those structures. optB88-vdW is close kin to rev-vdW-DF2, so their agreement shows little, and RPBE has no dispersion, so it binds large fragments too weakly. A star marks what is adsorbed. Each fragment is alone in its cell on a clean face, where a film that grows is crowded and rough. Energies are electronic, with no zero-point energy unless they say so. The slab is Co30Si60, with its lowest 54 atoms held, in a cell of 1.21 nm² by 27.5 Å, with a dipole correction. Its k-mesh is 2×2 shifted for structures and 3×3 shifted for energies, which are extrapolated from a Gaussian smearing of 0.2 eV. Each energy had a search for lower electronic states. rev-vdW-DF2's also tested for a magnet, and the other methods have spin only where it found one. Wavenumbers are with the slab held still, so by the reduced mass the stretch of a bond to one of its atoms is too low, by up to about half where that atom is much the lighter. Reactants and products are each at their lowest found, and apart, from runs that aren't among those timed here. For a metal complex that any cycle doses, a whole silane, H2, O2, O3 and N2O, that is only among the forms in which it lands from the gas. Free molecules and solids were relaxed in rev-vdW-DF2 too, in cells and meshes of their own, and each method has one cutoff for them and the slab. Atoms count as bonded within 1.22 times the sum of their covalent radii plus 0.1 Å, and hollows of different stacking aren't told apart.", "search": "The learned potential PET-MAD began 36 scans and 80 guesses with the bonds half made, and refined the lowest. Another learned potential climbed from 32 copies of the lowest tops. DFT tried 2 of the lowest paths, and a lower one may exist. Moves between sites and conformers are taken to be faster than the step. One calculator jumped between all these structures, which is the likely cause of any warning on its trajectory's energy.", "known_errors": ["Against 15 barriers of small molecules on Ru, Rh, Ir and NiAl, derived from measurements (three are those of functionals that match molecular beams, one of them RPBE), the mean absolute error was 0.41 eV (46% of the mean size) in rev-vdW-DF2, 0.50 (55%) in r²SCAN+rVV10, 0.35 (39%) in optB88-vdW and 0.16 (18%) in RPBE. On average rev-vdW-DF2 put the 7 from the gas 0.56 eV (77%) too low, the 5 splittings on the surface 0.29 eV (31%) too low and the 3 recombinations 0.28 eV (22%) too high. In rev-vdW-DF2, 29 differences between them of over 0.2 eV (0.87 on average) were 58% off, and 86% had the right sign. So rev-vdW-DF2 missed our pass mark (0.2 eV and 25%, with differences under 50% off and 85% right in sign). RPBE met it. Trends between faces are barely tested. No measured case had a halogen, a precursor or a large ligand, or was on Mo or a silicide.", "A random 162 steps were searched again on PET-MAD alone, about three times as hard and from another seed. In rev-vdW-DF2 its top was over 0.1 eV lower (about 14% of a typical barrier) in 24, and that much higher in 11. Only 10 of the lower ones were converged saddles that lead to the products, and those were at most 0.5 eV lower.", "As a test of the program alone, VASP made r²SCAN+rVV10 single points on the same structures for 1099 steps of smaller fragments without spin. Its barriers differed from our DFT code's by a mean 0.004 eV (0.6% of their mean size), and by at most 0.03."], "outcome": "The top is a saddle that was converged on DFT's forces, with a negative curvature along its mode. DFT relaxations from its two sides gave the structures before and after it. Those could stop at 0.05 eV/Å, so either may be a shelf and no true minimum.", "top_above_the_reactants_eV": {"r²SCAN+rVV10": 1.69, "optB88-vdW": 1.72, "RPBE": 2.11}, "top_above_the_free_molecule_eV": {"r²SCAN+rVV10": 1.16, "optB88-vdW": 1.13, "RPBE": 2.37, "signs": "agree"}, "reaction_energy_eV": {"rev-vdW-DF2": -0.44, "r²SCAN+rVV10": -0.53, "optB88-vdW": -0.36, "RPBE": -0.05, "range": "0.48 eV, 139% of their mean size (0.17 eV without RPBE)", "signs": "agree"}, "rates": {"about": "By transition-state theory, at kT/h over the highest in free energy of the top and the two sides, with no tunnelling, diffusion or count of equivalent paths. Where two fragments meet, a constant is per site, and is to be multiplied by both coverages. The adsorbate's atoms vibrate harmonically on a rigid slab, with imaginary modes and those under 50 cm⁻¹ raised to that, which understates the entropy of what is loosely bound.", "°C": [200, 300, 400], "forward": {"rev-vdW-DF2_zero_point_change_to_the_top_eV": -0.06, "rev-vdW-DF2_prefactor_over_the_top_at_300_°C_per_s": "4.9e+11", "log10_rate_constant_per_s": {"rev-vdW-DF2": [-5.0, -2.1, 0.0], "r²SCAN+rVV10": [-5.6, -2.6, -0.4], "optB88-vdW": [-6.0, -2.9, -0.7], "RPBE": [-10.1, -6.3, -3.6], "range": [5.1, 4.2, 3.6], "range_without_RPBE": [1.0, 0.8, 0.7]}}, "backward": {"rev-vdW-DF2_zero_point_change_to_the_top_eV": -0.04, "rev-vdW-DF2_prefactor_over_the_top_at_300_°C_per_s": "1.4e+12", "log10_rate_constant_per_s": {"rev-vdW-DF2": [-9.5, -5.7, -3.0], "r²SCAN+rVV10": [-11.1, -7.0, -4.2], "optB88-vdW": [-9.6, -5.8, -3.1], "RPBE": [-10.6, -6.6, -3.8], "range": [1.6, 1.3, 1.2], "range_without_RPBE": [1.6, 1.3, 1.2]}}, "from_the_gas": {"about": "Of an ideal gas that is trapped at every collision, and then either leaves or takes this step, on 15 sites a nm².", "collisions_per_site_and_s_at_10_Pa": [6600.0, 6000.0, 5500.0], "log10_chance_per_collision": {"rev-vdW-DF2": [-16.7, -14.4, -12.8], "r²SCAN+rVV10": [-16.8, -14.5, -12.9], "optB88-vdW": [-16.5, -14.3, -12.7], "RPBE": [-29.7, -25.2, -22.0], "range": [13.2, 10.9, 9.3], "range_without_RPBE": [0.3, 0.2, 0.2]}}}, "in_rev-vdW-DF2": {"apart": {"SiCl3CH3*": "Cl to 1 Co", "CH3*": "C to 1 Si", "SiCl3*": "Si to 1 Co"}, "along_the_path": {"before": {"eV_against_the_top_on_the_structures_mesh": -1.53, "parting_C1–Si5_Å": 1.85, "bonded": "no bond to the slab"}, "top": {"eV_against_the_top_on_the_structures_mesh": 0.0, "parting_C1–Si5_Å": 2.16, "bonded": "C to 1 Si; Si to 1 Si; Cl to 1 Co (×2)"}, "after": {"eV_against_the_top_on_the_structures_mesh": -1.17, "parting_C1–Si5_Å": 3.13, "bonded": "C to 1 Si; Si to 1 Si; Cl to 1 Co (×2)"}}, "at_the_top": {"bonds_to_the_slab_Å": {"C1–Si(s)": [2.23], "Si5–Si(s)": [2.47], "Cl6–Co(s)": [2.41], "Cl7–Co(s)": [2.37]}, "own_bonds_Å": {"C1–H2": 1.09, "C1–H3": 1.1, "C1–H4": 1.1, "C1–Si5": 2.16, "Si5–Cl6": 2.2, "Si5–Cl7": 2.25, "Si5–Cl8": 2.11}, "bader_charge_e": -0.49, "bader_charges_e": {"C1": -0.69, "H2": 0.09, "H3": 0.09, "H4": 0.09, "Si5": 1.92, "Cl6": -0.66, "Cl7": -0.63, "Cl8": -0.71}, "work_function_eV": {"clean": 5.09, "with_it": 5.17}, "d_band_centre_of_the_bonded_atoms_when_clean_eV": -1.17, "largest_move_of_a_slab_atom_Å": 0.34, "wavenumbers_cm-1": "587i 54 67 72 77 106 150 155 183 207 225 286 344 378 432 486 598 839 913 1169 1382 2884 3081 3097", "structure_Å": "C1 0.00 0.00 2.03; H2 0.77 0.11 2.79; H3 -0.49 0.93 1.72; H4 -0.07 -0.99 1.56; Si5 -2.06 -0.48 2.45; Cl6 -2.57 -2.62 2.47; Cl7 -3.92 0.80 2.46; Cl8 -1.79 -0.28 4.53; Si(s) 0.69 0.34 -0.07; Si(s) -2.24 -0.49 -0.02; Co(s) -2.73 -2.80 0.08; Co(s) -4.07 0.98 0.10"}}, "notes": ["SiCl3CH3* is taken as it lands from the gas, with no full bond from its Si to the slab. A form with one may be much lower, and may be the one in which it lands on another face.", "In RPBE the reactant lies above the free molecule at this structure, so that method's rates here mean little."], "run_times": ["a search for a fragment's poses with the learned potential PET-MAD (98 atoms): 860 s on 16 vCPUs (AMD EPYC).", "a search for a step's saddles with the learned potential PET-MAD (98 atoms): 4,767 s on 16 vCPUs (Intel Xeon).", "rev-vdW-DF2 search for a saddle and its ends in our DFT code, with the learned potential PET-MAD choosing the steps, 2 runs (98 atoms): 972 to 4,045 s each on 16 vCPUs (AMD EPYC, Intel Xeon).", "rev-vdW-DF2 relaxation of a slab in our DFT code (90 atoms): 25 s on 16 vCPUs (AMD EPYC).", "rev-vdW-DF2 single point on a slab in our DFT code, with a search for lower electronic states, 3 runs (90 to 98 atoms): 54 to 509 s each on 16 vCPUs (AMD EPYC, Intel Xeon).", "r²SCAN+rVV10 single point on a slab in our DFT code, with a search for lower electronic states, 2 runs (90 to 98 atoms): 166 to 262 s each on 16 vCPUs (AMD EPYC, Intel Xeon).", "optB88-vdW single point on a slab in our DFT code, with a search for lower electronic states, 2 runs (90 to 98 atoms): 86 to 110 s each on 16 vCPUs (AMD EPYC, Intel Xeon).", "RPBE single point on a slab in our DFT code, with a search for lower electronic states, 2 runs (90 to 98 atoms): 65 to 112 s each on 16 vCPUs (AMD EPYC, Intel Xeon).", "searches for saddles and their ends with a learned potential, and not DFT (98 atoms): 15 s on one shared H100.", "rev-vdW-DF2 relaxation of a held top in our DFT code, with the learned potential PET-MAD choosing the steps (98 atoms): 116 s on 16 vCPUs (AMD EPYC).", "rev-vdW-DF2 force constants of an adsorbate by finite differences in our DFT code, 2 runs (98 atoms): 335 to 364 s each on 16 vCPUs (AMD EPYC)."]}